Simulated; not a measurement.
{"formula": "Na3TbEr2Te6", "space_group": "C2/m", "property": "refractive index and optical absorption", "method": {"name": "r²SCAN+rVV10 by independent particles, moved to HSE06's gap, without excitons, local fields, phonons or spin–orbit coupling", "program": "our DFT code", "known_error": "We have no test with 4f electrons held in the core, and in our tests on 54 other crystals with direct gaps over 1.2 eV, it missed the refractive index measured below the gap by 3% on average."}, "notes": ["If p, d or f levels of Te form a band edge, spin–orbit coupling mixes them, which can brighten a weak or forbidden transition, though not one that parity forbids, and can shrink the spread between polarisations. The 4f electrons of Tb and Er are held in the core, so every transition from or to them is missing, and the real crystal can absorb light below these onsets.", "The onsets share the error of HSE06's gap. In our tests on six semiconductors with 4f electrons in the core, HSE06's gap was narrower than the measured one, mostly an edge of absorption, by 0.35 eV on average and by up to 0.6.", "Coordinates of k are in the reciprocal axes of the conventional cell.", "The remaining notes are on the crystal's structure and ground state.", "Tb and Er are calculated as trivalent, with their 4f electrons held in the core, so those moments and levels are left out. Their PAW files are pslibrary's, regenerated with an added f projector that was set by agreement with VASP.", "The gap in r²SCAN+rVV10 is typically 20 to 30% too narrow, by our tests.", "With spin–orbit coupling a gap in r²SCAN+rVV10 is usually too narrow, so it needn't be nearer the real one than the gap without.", "The ground state's values with spin–orbit coupling are our DFT code's without it, plus the changes that VASP finds in r²SCAN, since our DFT code can't add it with our PAW files that hold 4f electrons in the core."], "caution": "Some of these results are doubtful; see the notes after them.", "values": {"refractive_index_at_long_wavelengths": 2.61, "electronic_permittivity": 6.82, "refractive_index_at_589_nm": 2.93, "refractive_index_at_589_nm_by_polarisation": {"perpendicular to the ab plane": 2.72, "along b": 3.02, "along a": 3.02}, "birefringence_at_long_wavelengths": 0.173, "birefringence_at_589_nm": 0.308, "abbe_number": null, "onset_of_direct_absorption_at_1_per_μm_eV": 2.92, "onset_above_band_gap_eV": 1.13, "onset_of_direct_absorption_at_10_per_μm_eV": 3.0, "direct_absorption_at_589_nm_per_μm": 0, "efficiency_of_an_ideal_solar_cell_0.5_μm_thick_by_direct_absorption_percent": 3.2}, "structure": {"cell": {"a": 7.573, "b": 13.113, "c": 7.841, "beta": 108.78}, "sites": [["Na", "2a", 0, 0, 0], ["Na", "4g", 0, 0.3344, 0], ["Tb", "2d", 0, 0.5, 0.5], ["Er", "4h", 0, 0.1669, 0.5], ["Te", "4i", 0.2416, 0, 0.734], ["Te", "8j", 0.2464, 0.3318, 0.7342]], "relaxed_in": "r²SCAN+rVV10", "starting_structure": "a calculated one from the Alexandria database"}, "ground_state": {"method": "r²SCAN+rVV10", "program": "our DFT code", "energy_above_hull_meV_per_atom": 0, "magnetic_order_without_4f_moments": "none"}, "notes_on_the_results": {"notes": ["Every transition is moved up by 0.38 eV, which makes the least direct gap 2.48 eV, as in HSE06. The band gap in HSE06 is 1.79 eV, and without phonons nothing is absorbed between the two.", "The transition across r²SCAN+rVV10's least direct gap, at a point near k = (0.01, 0.8, 0), is forbidden or nearly so: its Kane energy 2|p|²/m is under 0.01 eV. The first transition at that point whose mean Kane energy is 1 eV or more lies 0.79 eV higher.", "Direct absorption that is under 1 per μm, but can still matter in a thick piece, begins at the least direct gap of 2.48 eV.", "Some polarisation reaches 1 per μm at 2.92 eV, and at 3.03 eV all of them do, a spread of 0.12 eV. The first polarisation lies along b and the last perpendicular to the ab plane, 90° apart.", "Up to 9 eV, the mean ε₂, smoothed by 0.1 eV, has peaks of 16 at 3.2 eV and 12 at 5.4 eV.", "The mean index rises by 0.3700 from 656 to 486 nm, for an Abbe number of 5.2, which doesn't count, since the crystal absorbs at or near those wavelengths.", "Sunlight (AM1.5G) offers 19.9 mA/cm² above the band gap of 1.79 eV, of which a film 500 nm thick on a mirror, with no reflection at its front, absorbs 2.4 by direct transitions. With only the radiative loss of a perfect absorber with that gap, a film's efficiency would be 3.2%. With so indirect a gap a real film also absorbs with a phonon's help, as silicon does, and could be far more efficient.", "Spin–orbit coupling, which is left out, narrows the least direct gap by an estimated 0.14 eV, and may move the onsets by as much. A solar cell's efficiency could be far from this one.", "The remaining notes are on the crystal's structure and ground state.", "The ground state's band edges weren't searched for again with spin–orbit coupling, so its gap with that may be too wide."]}, "run_times": {"this_property": ["Our DFT code, HSE06 single point with band energies (12 atoms, 36 k-points, bands at 5 k-points): 4.3 min on 16 vCPUs (Intel Xeon).", "Our DFT code, r²SCAN+rVV10 single point with independent-particle optics (12 atoms, 60 k-points, 158 bands, k·p interpolation between the k-points): 3.7 min on 4 vCPUs (Intel Xeon).", "Our DFT code, r²SCAN+rVV10 single point with independent-particle optics (12 atoms, 60 k-points, 1 k-point for the optics, 39 empty bands): 44 s on 4 vCPUs (Intel Xeon).", "Together these used 87 vCPU-minutes."]}}